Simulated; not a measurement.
{"formula": "Na2LiAs", "space_group": "P6_3/mmc", "property": "relaxed structure and formation energy", "method": {"name": "r²SCAN", "program": "dft", "known_error": "On compounds other than oxides and halides in our tests, it missed measured formation enthalpies by 0.06 eV per atom and volumes by 1.6% on average. Its competing phases and elements may have used any of our builds. Put on one zero, their energies agreed within 0.13 meV per atom in nine of ten, but about one magnetic run in fifty ended in another state."}, "notes": ["A learned potential took the relaxation's first steps, and DFT finished it. No distortion of lower symmetry was looked for, except any that an order of spins or orbitals brings, so the crystal may be unstable against one.", "The hull is built from a list of measured and predicted phases of these elements, in the same method. Most of those were relaxed by a learned potential and then loosely by DFT, which in a few left the potential's cell as it was.", "The formation energy is relative to bcc Na, bcc Li and black As (not its usual form).", "Our list of phases has no other structure of this formula, so none was compared."], "structure": {"cell": {"a": 4.668, "c": 9.108}, "sites": [["Na", "4f", "1/3", "2/3", 0.5859], ["Li", "2b", 0, 0, 0.25], ["As", "2c", "1/3", "2/3", 0.25]], "relaxed_in": "r²SCAN", "before_relaxation": {"source": "a calculated one, made by putting other elements into a structure from the Materials Project or the Crystallography Open Database and relaxing it with the learned potential PET-OMat", "space_group": "P6_3/mmc", "cell": {"a": 4.702, "c": 9.245}, "sites": [["Na", "4f", "1/3", "2/3", 0.5864], ["Li", "2b", 0, 0, 0.25], ["As", "2c", "1/3", "2/3", 0.25]]}}, "values": {"formation_energy_eV_per_atom": -0.646, "energy_above_hull_meV_per_atom": 0, "cohesive_energy_eV_per_atom": 2.3, "band_gap_eV": 1.04, "gap_is_direct": true, "least_direct_gap_eV": 1.04, "density_g_per_cm3": 2.47, "volume_Å3_per_atom": 21.48, "magnetic_order": "none", "dimensions_of_bonding": 3, "is_polar": false, "nearest_neighbours_Å": {"Li–As": 2.7, "Na–Na": 2.99}, "neighbours": {"Na": "4 Na (1 at 2.99 and 3 at 3.12 Å), 4 As (1 at 3.06 and 3 at 3.08 Å) and 3 Li at 3.08 Å [NaAs₄ tetrahedron, angles 98 to 119°]", "Li": "3 As at 2.70 Å and 6 Na at 3.08 Å", "As": "3 Li at 2.70 Å and 8 Na (2 at 3.06 and 6 at 3.08 Å)"}, "lowest_mixture_of_other_formulas": [{"formula": "Na3As", "space_group": "P6_3/mmc", "share_of_atoms": 0.667, "formation_energy_eV_per_atom": -0.551, "structure_is_from": "the Materials Project"}, {"formula": "Li3As", "space_group": "P6_3/mmc", "share_of_atoms": 0.333, "formation_energy_eV_per_atom": -0.823, "structure_is_from": "the Materials Project"}], "energy_above_that_mixture_meV_per_atom": -4}, "notes_on_the_results": {"notes": ["Through its 4 As, Na shares a face with 1 Na, edges with 3 Na and 3 Li, and corners with 19 Na (Na–As–Na 98 to 180°) and 6 Li. Through its 3 As, Li shares edges with 6 Na, and corners with 12 Na and 6 Li (Li–As–Li 120°).", "The relaxed crystal is itself among the listed phases, one from OQMD.", "No moments survive from a start with parallel spins.", "The band gap is direct, at Γ.", "At its size, the gap in r²SCAN is typically 20 to 40% too narrow, by our tests, and can be under half the real one."]}, "run_times": {"relaxation_and_ground_state": ["The learned potential PET-MAD, first guess at the structure, which DFT may not use (8 atoms): 15 s on 4 vCPUs (AMD EPYC).", "r²SCAN single point, 2 runs (8 atoms): 7 s (75 k-points, spin-polarised) and 7 s (256 k-points) on 4 vCPUs (AMD EPYC).", "r²SCAN relaxation (8 atoms, 75 k-points, 4 steps): 8 s on 4 vCPUs (AMD EPYC).", "r²SCAN single point with band energies, 2 runs (8 atoms, 75 k-points): 4 s (bands at 3 k-points) and 6 s (bands at 56 k-points) on 4 vCPUs (AMD EPYC).", "Together these used 3.1 vCPU-minutes."]}}